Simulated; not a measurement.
{"film": "TiN", "face": "TiN(100)", "precursor": "Ti(CH3)2Cp2", "co_reactants": ["(CH3)3CNH2"], "abbreviations": {"CpH": "cyclopentadiene, C5H6", "Cp": "cyclopentadienyl, C5H5"}, "about": "A calculated cycle of thermal atomic layer deposition (ALD), in growth on one face of the film itself, so it says nothing of nucleation on another material. Its values are calculated, and use a measurement only where they say so. The precursor and the process may never have been tried, and volatility wasn't calculated. * marks an adsorbed species, (g) a gas and (s) a solid. Formulas show which atoms are joined, and no multiple bonds.", "caveat": "In rev-vdW-DF2's tests of this slab with Cl, CO and an adatom, a finer k-mesh than the energies' moved an energy of adsorption by up to 0.03 eV (1.4%), a wider cell (where the site was the same) by 0.010 eV (0.5%), and more held layers by 0.12 eV (6.2%), where the percentages are of those energies' mean size. Its low work function can bring the program's warning of density in the vacuum, but 7.5 Å more vacuum moved the energies of NH₃, NH₂ and Br by under 0.001 eV (0.1% of their binding). Vibrations are taken on a rigid slab, so by the reduced mass the stretch of a bond to one of its N, other than H's, can be a quarter or more too low.", "series": ["Thermal ALD on TiN(100) with (CH3)3CNH2, in which the metal's precursor changes", "Thermal ALD on TiN(100) from Ti(CH3)2Cp2, in which the co-reactant changes", "Thermal ALD from Ti(CH3)2Cp2 and (CH3)3CNH2, in which the film or its face changes"], "conditions": "Ti(CH3)2Cp2 at 10 Pa for 2 s, then (CH3)3CNH2 at 100 Pa for 10 s, each followed by 5 s in vacuum.", "method": {"slab": "The slab was cut from the crystal at rev-vdW-DF2's lattice (a = 4.230 Å), and is 6.4 Å thick, with its lowest 50% of atoms held and N and Ti outermost. In rev-vdW-DF2 it had the lowest surface energy of 6 endings with the film's own formula, of 6 low-index faces that aren't polar, each in its smallest cell.", "dft": "Plane-wave PAW DFT in our DFT code. Each adsorbed fragment and each step was calculated alone on a slab about 11 to 14 Å wide. Learned potentials proposed poses and paths, and rev-vdW-DF2 gave the structures and the adsorbates' harmonic vibrations. r²SCAN+rVV10, optB88-vdW and RPBE are single points on those. optB88-vdW is close kin to rev-vdW-DF2, so their agreement shows little. RPBE has no dispersion, and can leave a molecule unbound on those structures, which acts as a false barrier to its landing, so its kinetics means little for bulky precursors.", "network": "The steps were listed by rule: the loss of each ligand, the scissions of small fragments, chosen transfers of H and of ligands, and the ways to volatile products. A step outside that list may be faster. A metal complex or silane that any of our cycles doses is taken only in the pose in which it lands, even where a step makes it on the face. Some have a form that is lower by 0.2 to about 2 eV, so such a step can be far too slow. A larger ligand breaks down only by the one or two routes that a rough search with the learned potential PET-MAD found easiest, and takes H in one order. That choice matters: for one Ru precursor, adding other cycles' carbon fragments cut the growth 7 to 600 times, and the precursor's own deposition thousands of times. On a nitride the metal can also take one NH3, or a fragment of it, which may have fewer H as ligands leave. It keeps that while its other ligands leave in one assumed order. The metal and its N then join a nitride as at a kink, bare or with one adsorbed O, or in the further run with one halogen, and nitrides can grow in every run. No N bridges two adsorbed metal atoms, and the slab's own N can be bonded to, but leaves only by way of the solid. An amine or a hydrazine gives the metal N only by breaking on the face. For crowding, species with only N, H and the metal count as a co-reactant's, whichever reactant brought their N.", "rates": "Harmonic transition-state theory, on the adsorbates' own modes less a saddle's lowest, with those under 50 cm⁻¹ raised to that, and ideal gases with their full entropy. There's no tunnelling, and equivalent paths count once. Diffusion and a molecule's landing in its adsorbed state are assumed to have no barrier. An atom joins or leaves a solid, with no barrier, as a bare adatom. On a flat face a lone one usually lies well above the solid, so the last ligand may leave more easily at a real step or island. A metal atom can also do so with one of the face's O, as at a kink, and in a further run with one halogen. Either can give etching, which may or may not be real. Where DFT's layers of a compound film's own elements, or of Al or Zn, gather into islands, atoms also pass straight between those and the solids, which can speed etching as well as growth, though a step's values are a lone adatom's. Other atoms first have to leave theirs.", "simulation": "Our own mean-field rate equations, with 15 sites a nm² and nothing fitted to measurements, ran from the clean face for up to 100 cycles. Residues can go on building up for thousands, so even a growth that isn't marked as still changing may later fall, or stop. By-products never return, one with a metal, Si or B but no C or H leaves no faster than its vapour pressure in that functional allows (where it isn't also a reactant, and the calculated solids and 100 Pa of O2 can make it up; RPBE's is often many powers of ten above the others', and can give false etching), and the face keeps its structure. In a cycle, residues stay on top and block the face, and a solid that their chemical potentials favour is only noted. The precursor was also run by itself, on the steps that all its cycles on this face share, and once more with its metal's carbides, nitrides, oxides and phosphides free to grow and one atomic layer of the film within reach. Any carbon of its own can also become graphite, with no barrier, in a third such run, and in no other. In those three its own O, and its N except on a nitride, are crowded as its other fragments are. No other solid has a surface of its own, so the model can miss the growth of an oxide that ends a real window. The cycles ended sooner only where they repeated exactly, or were very slow to integrate. Any others are marked as still changing if their deposit varied by over 5% plus 0.005 atoms a nm² in the last 30, unless they swing. A swing's mean can depend on the time steps. The metal and each calculated compound of the film's two elements can grow, with no barrier to nucleation or to mixing, though a bare metal atom reaches a compound only through its pure solid, and one atomic layer of the earlier film can react in each cycle, or in the whole of a reactant's run by itself. Many windows rest on that depth. Bare foreign adatoms that are under 1e-20 a site name no solid, unless the face also holds islands of them, or bare carbon chains.", "crowding": "A fragment's binding weakens as in DFT's layers of it, or of one with the same two or more atoms other than H, and steeply beyond the densest, which a small cell can make too sharp for a large ligand. Any other, and NH3, is raised by the layer's spreading pressure times its van der Waals footprint, and if it's volatile by at most its binding. Any attraction in DFT's layers is left out, unless single atoms gather into islands. A gas with a calculated vapour pressure counts as volatile above 1e-4 Pa, a sharp switch that can itself start or stop the growth. Only this cycle's own layers lend their curves, so another cycle on this face may crowd the same fragment differently. A molecule that may lie on top of the layer takes almost no room, so one that evaporates slowly can pile up past a layer. A metal complex's saddle is raised as its reactants are, and any other by the mean of its two sides. There are no hydrogen bonds between unlike species, so NH3 and H2O are hindered too much. In 5678 of our rev-vdW-DF2 calculations of a fragment or a saddle in a layer of another, made after this rule was chosen, the mean rise was 0.52 eV, and 0.80 eV by this rule, whose mean error was 0.50 eV (77% of the rises' mean size). 40% of those layers were of O, CO, Cl or F, and 75% on pure metals. A full layer can jam, since a step's products need their whole size in it, which can give a false lack of growth. Growth can be very sensitive to those sizes: making one residue 7% smaller cut one cycle's a hundredfold, and giving fragments that differ only in H their own sizes, in place of one, moved some onsets by over 200 K, in several functionals alike. The model also assumes that H crowds only H, that bare metal atoms crowd only each other, that a co-reactant's own O, N, halogen, Si, B, Al or Zn species crowd only each other (but for O beside a halide or oxide precursor), and that all the rest crowd each other. In DFT's layers those groups do crowd each other. The assumption stands in for a real layer's defects and for reactions on top of it, so the groups' amounts can add up to more than a real face holds. One further run has a single group. Where a layer was calculated in two cells, and its lone fragment binds more strongly in the wider one than in the narrower, that gain is left out, as is any smaller repulsion."}, "checks_against_measurements": ["This model missed our pass mark against published processes (70% of each outcome right, and temperatures within 50 K, better than guessing their median and 75% in order). So did an earlier version, whose cases guided its changes. It ran at its own doses, on flat faces, and is fitted to no case, but wasn't built blind to any. Growth counted, self-limited or not, at any temperature that the paper tried, unless one foreign solid stayed favoured. The figures are rev-vdW-DF2's. Its new cases are too few for a pass. Of 6 processes that grew the metal, it grew it in 3, but all of those are just old cases with one more dose. In 6 that grew an oxide or a nitride, it grew no metal, but nothing else either. For 7 precursors, its temperatures of decomposition were a mean 219 K from the published ones (42% of the absolute temperature; +162 K with its sign), or 120 K (23%; +40 K) if their carbon can become graphite, against 85 K for guessing their median. Many of the published ones are only upper bounds, and one is disputed. On the old cases, which are no test of the changes, it grew the metal in 19 of the 24 that did (RPBE in 4, and rev-vdW-DF2 in 2 if every adsorbate crowds every other), and wrongly in 3 of the 11 that didn't. It was off by 78 K (16%; +58 K) in 18 lowest reported temperatures of growth, against 47 K for guessing, and by 267 K (50%; +255 K) in 8 of decomposition, or 126 K (24%; +37 K) with graphite, against 86 K. Temperatures outside 50 to 650 °C count as those ends, and without graphite 9 of the 15 precursors didn't decompose below 650 °C. Most of the processes that grew the metal burn the ligands of Ru, Rh or Ir, and none confirms the model's growth from a chloride, or of a silicide or an aluminide.", "The model also missed our pass mark on published processes for Co, Cu, Ni, Pt, W and four nitrides, with no silicide or aluminide among them. They were listed beforehand, but the model was then changed after runs on closely related cycles, and a few weren't calculated. In rev-vdW-DF2 it grew the metal in 13 of 15 that did (7 if every adsorbate crowds every other, and 4 in RPBE), though two of those were only a Cu precursor's own decomposition. The count stayed at 13 until more of nitrogen's steps were added, which made it 14, but that came after these results had been seen, so the gain is no test. It grew the metal in just 2 of 12 more that had been set aside as poorer tests. It grew a conducting nitride in 2 of 10 that did, and only from 450 °C. Of 28 that gave an oxide, another nitride or nothing, it wrongly grew the conductor in 11 (4 with that crowding), and nothing in 14. With O₂ or O₃ as the only co-reactant, all 12 processes of Co, Cu, Ni and W really gave oxides, but it gave the metal in 7. It was off by a mean 122 K (23% of the absolute temperature; +89 K with its sign) in 11 lowest reported temperatures of growth, most of all on the nitrides, against 79 K for guessing their median. In 11 temperatures of decomposition, many only bounds and none on Cu or Ni, it was off by 264 K (51%; +264 K), or 135 K (26%; +84 K) with graphite, against 66 K. Those figures count as 650 °C the 2 that didn't grow below that, and the 7 that didn't decompose (1 with graphite).", "Against the tabulated enthalpies of 26 whole reactions of 12 precursors (halides, carbonyls and RuO₄), for each molecule of precursor, the mean absolute error was 1.57 eV (47% of the mean size) in rev-vdW-DF2, 1.59 (47%) in r²SCAN+rVV10, 1.94 (57%) in optB88-vdW and 1.76 (52%) in RPBE. Every one was too far uphill in every method, so the methods' spread doesn't show this error. VASP repeated three of them in all but RPBE, and was a further 0.05 to 0.36 eV uphill (2% to 13% of the error). In rev-vdW-DF2, 93 differences between them of over 0.3 eV (5.1 on average) were 15% off, and 95% had the right sign. So rev-vdW-DF2 missed our pass mark (0.5 eV and 15%). For 3 that burn two precursors' ligands, the mean absolute error was 5.53 eV (8.9% of the mean size) in rev-vdW-DF2, 4.46 (7.1%) in r²SCAN+rVV10, 5.67 (9.1%) in optB88-vdW and 4.88 (7.8%) in RPBE. So rev-vdW-DF2 missed our pass mark (the same).", "Against 15 barriers of small molecules on Ru, Rh, Ir and NiAl, derived from measurements (three are those of functionals that match molecular beams, one of them RPBE), the mean absolute error was 0.41 eV (46% of the mean size) in rev-vdW-DF2, 0.50 (55%) in r²SCAN+rVV10, 0.35 (39%) in optB88-vdW and 0.16 (18%) in RPBE. On average rev-vdW-DF2 put the 7 from the gas 0.56 eV (77%) too low, the 5 splittings on the surface 0.29 eV (31%) too low and the 3 recombinations 0.28 eV (22%) too high. In rev-vdW-DF2, 29 differences between them of over 0.2 eV (0.87 on average) were 58% off, and 86% had the right sign. So rev-vdW-DF2 missed our pass mark (0.2 eV and 25%, with differences under 50% off and 85% right in sign). RPBE met it. Trends between faces are barely tested. No measured case had a halogen, a precursor or a large ligand, or was on Mo or a silicide.", "Against 9 binding energies of H, O and small molecules on Ru, Rh and Ir, derived from measurements, the mean absolute error was 0.33 eV (29% of the mean size) in rev-vdW-DF2, 0.49 (43%) in r²SCAN+rVV10, 0.33 (29%) in optB88-vdW and 0.29 (25%) in RPBE. In rev-vdW-DF2, all of them were too strong. RPBE's error is mostly that of NH₃ and two alkanes, which it binds too weakly or not at all. In rev-vdW-DF2, 7 differences between them of over 0.2 eV (0.61 on average) were 25% off, and 100% had the right sign. So rev-vdW-DF2 missed our pass mark (0.2 eV and 25%, with differences under 50% off and 85% right in sign). Trends between faces are barely tested. No measured case had a halogen, a precursor or a large ligand, or was on Mo or a compound."], "this_network": {"fragments": 112, "steps": {"with a saddle": 183, "with an estimated top": 11}, "layers": 14}, "how_steps_are_given": "Each functional's list is the reaction energy and the barrier (electronic, in eV), and log10 of the rate constant per second at 200, 300 and 400 °C. All are for the bare face, and count from reactants that lie apart, so crowding changes them. A rate is the constant times each reactant's coverage, and a landing's is for one site at its dose's pressure. The bonds and the prefactor are rev-vdW-DF2's, and the prefactor goes with the electronic barrier at 300 °C. The lists of fastest steps rank only scissions, chosen transfers and desorption, and not additions or most other reverse steps, which may be faster.", "cycle": {"simulation": "rev-vdW-DF2's at 450 °C", "outcome": "self-limited growth, off the film's composition, with solid C favoured", "its mean cycle's balance for each Ti atom, to two figures, without traces but with side reactions, which an endless supply of gas can make huge": "Ti(CH3)2Cp2(g) + 5.6 (CH3)3CNH2(g) → 0.047 Ti2N(s) + 0.048 TiN(s) + 0.86 Ti(s) + 2 CpH(g) + 0.095 CH3C(CH2)CH3(g) + 5.5 CH3C(CH3)NH(g) + 1.7 H2(g) + 7 CH3(g) + 0.43 CH4(g)", "route": "One closed route along that cycle's net flows, for one unit of Ti. Others run beside it, so its net reaction needn't be the balance.", "net": {"reaction": "Ti(CH3)2Cp2(g) + 2 (CH3)3CNH2(g) → Ti(s) + 2 CpH(g) + 2 CH3C(CH3)NH(g) + 4 CH3(g)", "electronic energy, and free energy at 200, 300 and 400 °C with each gas at 1 bar, in eV": {"rev-vdW-DF2": [11.44, 6.61, 5.75, 4.9], "r²SCAN+rVV10": [11.35, 6.52, 5.66, 4.81], "optB88-vdW": [11.28, 6.45, 5.59, 4.74], "RPBE": [9.47, 4.64, 3.78, 2.93]}, "agreement": "The functionals agree on the sign at 300 °C, where they differ by up to 1.97 eV, or 38% of its mean size.", "by_other_methods": {"about": "Enthalpy at 298 K, partly from measurement. The gases and the solid's free atoms are in each method, in Gaussians, with rev-vdW-DF2's vibrations. The atoms condense by their elements' measured enthalpies of sublimation (CRC Handbook, 2000), and a compound forms from its elements in rev-vdW-DF2. It has no spin–orbit coupling, whose lowering of a heavy atom would put deposition further downhill. No rate or simulation uses it. Against the tabulated enthalpies of 12 reductions of gaseous halides and oxides by H₂, the mean absolute error was 0.46 eV (20% of the mean size) in ωB97M-V, 0.55 (23%) in ωB97M(2) and 0.35 (15%) in CCSD(T). So ωB97M-V missed our pass mark (0.5 eV and 15%). On the 26 reactions by which the slabs' methods were checked, the mean absolute error was 0.72 eV (21% of the mean size) in ωB97M-V, 0.85 (25%) in ωB97M(2) and 0.32 (9.4%) in CCSD(T). On the 3 that burn ligands, the mean absolute error was 1.68 eV (2.7% of the mean size) in ωB97M-V, 1.68 (2.7%) in ωB97M(2) and 0.32 (2.1%) in CCSD(T) (on the 1 that gave a value). No scored case had Rh or Ir.", "enthalpy_at_25_°C_eV": {"CCSD(T)": 10.87, "ωB97M-V": 10.37, "ωB97M(2)": 10.97}}}, "doses": [{"dose": "Ti(CH3)2Cp2", "sum": "Ti(CH3)2Cp2(g) → 2/3 Ti(cyclo[CCHCHCHCH])(Cp)* + 1/3 Ti* + 2/3 CpH(g) + 2 CH3(g)", "steps": [{"step": "Ti(CH3)2Cp2(g) → Ti(CH3)2Cp2*", "rev-vdW-DF2": [-0.87, 0.0, 3.7, 3.7, 3.7], "r²SCAN+rVV10": [-1.08, 0.0, 3.7, 3.7, 3.7], "optB88-vdW": [-1.05, 0.0, 3.7, 3.7, 3.7], "RPBE": [0.29, 0.29, -4.2, -3.5, -2.9]}, {"step": "Ti(CH3)2Cp2* → Ti(CH3)Cp2* + CH3*", "rev-vdW-DF2": [-0.43, 0.47, 8.4, 9.2, 9.7], "r²SCAN+rVV10": [-0.63, 0.21, 11.1, 11.4, 11.6], "optB88-vdW": [-0.47, 0.4, 9.1, 9.7, 10.2], "RPBE": [0.65, 0.65, 7.2, 8.3, 9.1], "bonds_at_the_saddle": "Ti–C 3.49 Å", "log10_prefactor": 13.3}, {"step": "Ti(CH3)Cp2* → Ti(CH3)(Cp)* + (Cp)*", "rev-vdW-DF2": [-0.07, 0.17, 11.2, 11.6, 11.8], "r²SCAN+rVV10": [-0.16, 0.06, 12.5, 12.6, 12.7], "optB88-vdW": [-0.1, 0.13, 11.7, 11.9, 12.1], "RPBE": [-0.34, 0.02, 12.9, 12.9, 13.0], "bonds_at_the_saddle": "Ti–C 3.02 Å", "log10_prefactor": 13.1}, {"step": "Ti(CH3)(Cp)* → Ti(Cp)* + CH3*", "rev-vdW-DF2": [1.2, 1.25, -0.2, 2.2, 3.8], "r²SCAN+rVV10": [1.05, 1.25, -0.2, 2.2, 3.8], "optB88-vdW": [1.13, 1.19, 0.4, 2.7, 4.3], "RPBE": [0.63, 1.02, 2.3, 4.2, 5.6], "bonds_at_the_saddle": "Ti–C 3.27 Å", "log10_prefactor": 13.2}, {"step": "Ti(Cp)* → Ti* + (Cp)*", "times": "1/3", "rev-vdW-DF2": [1.67, 1.71, -5.1, -2.0, 0.2], "r²SCAN+rVV10": [2.02, 2.02, -8.4, -4.7, -2.2], "optB88-vdW": [1.63, 1.66, -4.6, -1.6, 0.5], "RPBE": [2.39, 2.39, -12.3, -8.0, -4.9], "bonds_at_the_saddle": "Ti–C 2.90 Å", "log10_prefactor": 13.0}, {"step": "Ti(Cp)* + (Cp)* → TiCp2*", "times": "2/3", "note": "Its top is the highest of several saddles.", "rev-vdW-DF2": [-0.36, 0.21, 10.1, 10.4, 10.7], "r²SCAN+rVV10": [-0.19, 0.32, 8.9, 9.5, 9.9], "optB88-vdW": [-0.28, 0.2, 10.2, 10.5, 10.8], "RPBE": [0.03, 0.58, 6.2, 7.2, 8.0], "bonds_at_the_saddle": "Ti–C 3.01 Å", "log10_prefactor": 12.3}, {"step": "TiCp2* → Ti(cyclo[CCHCHCHCH])(Cp)* + H*", "times": "2/3", "rev-vdW-DF2": [0.33, 0.71, 6.3, 7.5, 8.3], "r²SCAN+rVV10": [0.03, 0.64, 7.1, 8.1, 8.8], "optB88-vdW": [0.23, 0.77, 5.7, 6.9, 7.8], "RPBE": [0.14, 0.68, 6.7, 7.8, 8.5], "bonds_at_the_saddle": "C–H 1.51 Å", "log10_prefactor": 13.7}, {"step": "(Cp)* + H* → CpH*", "times": "2/3", "rev-vdW-DF2": [0.28, 0.88, 3.3, 5.0, 6.1], "r²SCAN+rVV10": [0.53, 1.11, 0.8, 2.9, 4.4], "optB88-vdW": [0.34, 1.01, 1.9, 3.8, 5.1], "RPBE": [0.14, 0.83, 3.8, 5.4, 6.5], "bonds_at_the_saddle": "C–H 1.39 Å", "log10_prefactor": 12.7}, {"step": "CpH* → CpH(g)", "times": "2/3", "rev-vdW-DF2": [0.69, 0.69, 9.7, 10.8, 11.5], "r²SCAN+rVV10": [0.83, 0.83, 8.1, 9.5, 10.4], "optB88-vdW": [0.8, 0.8, 8.5, 9.8, 10.7], "RPBE": [-0.31, 0.0, 13.0, 13.1, 13.1], "log10_prefactor": 16.8}, {"step": "CH3* → CH3(g)", "times": "2", "rev-vdW-DF2": [1.82, 1.82, -2.9, 0.2, 2.4], "r²SCAN+rVV10": [1.85, 1.85, -3.3, -0.1, 2.2], "optB88-vdW": [1.88, 1.88, -3.5, -0.2, 2.0], "RPBE": [1.46, 1.46, 0.9, 3.4, 5.2], "log10_prefactor": 16.3}]}, {"dose": "(CH3)3CNH2", "sum": "2/3 Ti(cyclo[CCHCHCHCH])(Cp)* + 1/3 Ti* + 2 (CH3)3CNH2(g) → Ti(s) + 4/3 CpH(g) + 2 CH3C(CH3)NH(g) + 2 CH3(g)", "steps": [{"step": "(CH3)3CNH2(g) → (CH3)3CNH2*", "times": "2", "rev-vdW-DF2": [-1.07, 0.0, 5.0, 4.9, 4.9], "r²SCAN+rVV10": [-1.21, 0.0, 5.0, 4.9, 4.9], "optB88-vdW": [-1.19, 0.0, 5.0, 4.9, 4.9], "RPBE": [-0.1, 0.0, 1.0, 1.1, 1.2]}, {"step": "(CH3)3CNH2* → (CH3)3CNH* + H*", "times": "2", "rev-vdW-DF2": [0.73, 1.05, 2.9, 4.6, 5.8], "r²SCAN+rVV10": [0.51, 1.03, 3.1, 4.8, 5.9], "optB88-vdW": [0.6, 1.09, 2.6, 4.3, 5.5], "RPBE": [0.65, 1.14, 2.0, 3.8, 5.1], "bonds_at_the_saddle": "N–H 1.52 Å", "log10_prefactor": 13.9}, {"step": "Ti(cyclo[CCHCHCHCH])(Cp)* + H* → TiCp2*", "times": "2/3", "rev-vdW-DF2": [-0.33, 0.38, 8.6, 9.3, 9.8], "r²SCAN+rVV10": [-0.03, 0.61, 6.2, 7.3, 8.2], "optB88-vdW": [-0.23, 0.54, 6.9, 7.9, 8.7], "RPBE": [-0.14, 0.54, 6.9, 7.9, 8.7], "bonds_at_the_saddle": "C–H 1.51 Å", "log10_prefactor": 12.7}, {"step": "TiCp2* → Ti(Cp)* + (Cp)*", "times": "2/3", "note": "Its top is the highest of several saddles.", "rev-vdW-DF2": [0.36, 0.57, 8.1, 9.1, 9.8], "r²SCAN+rVV10": [0.19, 0.51, 8.8, 9.6, 10.3], "optB88-vdW": [0.28, 0.48, 9.0, 9.9, 10.5], "RPBE": [-0.03, 0.55, 8.3, 9.3, 10.0], "bonds_at_the_saddle": "Ti–C 3.01 Å", "log10_prefactor": 14.1}, {"step": "(CH3)3CNH* → CH3C(CH3)NH* + CH3*", "times": "2", "rev-vdW-DF2": [0.7, 1.54, -2.8, 0.0, 2.0], "r²SCAN+rVV10": [0.71, 1.6, -3.5, -0.5, 1.5], "optB88-vdW": [0.67, 1.53, -2.7, 0.1, 2.0], "RPBE": [0.56, 1.64, -3.9, -0.9, 1.2], "bonds_at_the_saddle": "C–C 2.29 Å", "log10_prefactor": 13.5}, {"step": "Ti(Cp)* → Ti* + (Cp)*", "times": "2/3", "values": "as above"}, {"step": "(Cp)* + H* → CpH*", "times": "4/3", "values": "as above"}, {"step": "CpH* → CpH(g)", "times": "4/3", "values": "as above"}, {"step": "CH3C(CH3)NH* → CH3C(CH3)NH(g)", "times": "2", "rev-vdW-DF2": [1.04, 1.04, 6.6, 8.3, 9.5], "r²SCAN+rVV10": [1.15, 1.15, 5.4, 7.3, 8.7], "optB88-vdW": [1.13, 1.13, 5.6, 7.5, 8.8], "RPBE": [0.27, 0.27, 13.0, 13.1, 13.1], "log10_prefactor": 17.5}, {"step": "CH3* → CH3(g)", "times": "2", "values": "as above"}, {"step": "Ti* → Ti(s)", "reaction_energy_eV": {"rev-vdW-DF2": -2.1, "r²SCAN+rVV10": -2.35, "optB88-vdW": -2.06, "RPBE": -2.4}}]}]}, "competing_reactions": {"fastest_steps_of_each_reactant_and_ligand": {"Ti(CH3)2Cp2*": [{"step": "Ti(CH3)2Cp2* → Ti(CH3)2Cp2(g)", "rev-vdW-DF2": [0.87, 0.87, 8.6, 10.0, 11.0], "r²SCAN+rVV10": [1.08, 1.08, 6.4, 8.2, 9.5], "optB88-vdW": [1.05, 1.05, 6.7, 8.4, 9.7], "RPBE": [-0.29, 0.0, 13.0, 13.1, 13.1], "log10_prefactor": 17.7}, {"step": "Ti(CH3)2Cp2* → Ti(CH3)Cp2* + CH3*", "values": "as above"}, {"step": "Ti(CH3)2Cp2* + H* → Ti(CH3)Cp2* + CH4*", "rev-vdW-DF2": [-1.48, 0.88, 3.2, 4.9, 6.0], "r²SCAN+rVV10": [-1.44, 0.87, 3.2, 4.9, 6.0], "optB88-vdW": [-1.42, 1.0, 1.9, 3.8, 5.1], "RPBE": [-0.46, 0.91, 2.8, 4.5, 5.7], "bonds_at_the_saddle": "Ti–C 2.75 Å, C–H 1.54 Å", "log10_prefactor": 12.5}], "(CH3)3CNH2*": [{"step": "(CH3)3CNH2* → (CH3)3CNH2(g)", "rev-vdW-DF2": [1.07, 1.07, 6.6, 8.4, 9.6], "r²SCAN+rVV10": [1.21, 1.21, 5.1, 7.2, 8.6], "optB88-vdW": [1.19, 1.19, 5.3, 7.3, 8.7], "RPBE": [0.1, 0.1, 13.0, 13.1, 13.1], "log10_prefactor": 17.8}, {"step": "(CH3)3CNH2* → (CH3)3CNH* + H*", "values": "as above"}, {"step": "(CH3)3CNH2* → CH3C(CH2)(CH3)NH2* + H*", "rev-vdW-DF2": [0.9, 1.36, -1.2, 1.1, 2.7], "r²SCAN+rVV10": [0.66, 1.35, -1.1, 1.2, 2.8], "optB88-vdW": [0.79, 1.42, -1.9, 0.5, 2.2], "RPBE": [1.0, 1.6, -3.7, -1.0, 0.9], "bonds_at_the_saddle": "C–H 1.58 Å", "log10_prefactor": 13.0}], "CH3*": [{"step": "CH3* → CH3(g)", "values": "as above"}, {"step": "CH3* → CH2* + H*", "rev-vdW-DF2": [1.52, 2.06, -9.0, -5.3, -2.8], "r²SCAN+rVV10": [1.59, 2.33, -11.9, -7.7, -4.8], "optB88-vdW": [1.57, 2.18, -10.3, -6.4, -3.7], "RPBE": [1.81, 2.42, -12.8, -8.5, -5.5], "bonds_at_the_saddle": "C–H 1.82 Å", "log10_prefactor": 12.7}], "(Cp)*": [{"step": "(Cp)* → cyclo[CCHCHCHCH]* + H*", "rev-vdW-DF2": [1.65, 2.11, -9.1, -5.4, -2.8], "r²SCAN+rVV10": [1.47, 2.15, -9.5, -5.7, -3.1], "optB88-vdW": [1.56, 2.19, -9.9, -6.1, -3.4], "RPBE": [1.68, 2.21, -10.1, -6.2, -3.5], "bonds_at_the_saddle": "C–H 1.62 Å", "log10_prefactor": 13.2}, {"step": "(Cp)* → CHCHCHCHCH*", "rev-vdW-DF2": [2.23, 2.43, -12.8, -8.4, -5.3], "r²SCAN+rVV10": [2.11, 2.42, -12.7, -8.3, -5.3], "optB88-vdW": [2.08, 2.4, -12.5, -8.2, -5.1], "RPBE": [2.05, 2.6, -14.6, -9.9, -6.6], "bonds_at_the_saddle": "C–C 2.18 Å", "log10_prefactor": 13.0}]}, "the_precursor_alone": {"about": "One dose and purge of the precursor on the clean face at 400 °C, in rev-vdW-DF2's simulation.", "gases_given_off_less_taken_up_per_nm2": {"CH3(g)": 3.6, "Ti(CH3)2Cp2(g)": -2.4, "CH4(g)": 1.0, "CpH(g)": 0.46, "H2(g)": 0.3}, "left_on_each_nm2": {"Ti(cyclo[CCHCHCHCH])(Cp)*": 2.0, "Ti(CH3)(Cp)*": 0.18, "Ti*": 0.11}, "one_of_its_routes": "Ti(CH3)2Cp2(g) → Ti(cyclo[CCHCHCHCH])(Cp)* + CH3(g) + CH4(g)", "steps": [{"step": "Ti(CH3)2Cp2(g) → Ti(CH3)2Cp2*", "values": "as above"}, {"step": "Ti(CH3)2Cp2* → Ti(CH3)Cp2* + CH3*", "values": "as above"}, {"step": "Ti(CH3)Cp2* → Ti(CH3)(Cp)* + (Cp)*", "values": "as above"}, {"step": "Ti(CH3)(Cp)* → Ti(Cp)* + CH3*", "values": "as above"}, {"step": "Ti(Cp)* + (Cp)* → TiCp2*", "values": "as above"}, {"step": "TiCp2* → Ti(cyclo[CCHCHCHCH])(Cp)* + H*", "values": "as above"}, {"step": "CH3* + H* → CH4*", "rev-vdW-DF2": [-1.06, 0.39, 7.6, 8.4, 8.9], "r²SCAN+rVV10": [-0.81, 0.62, 5.1, 6.4, 7.2], "optB88-vdW": [-0.94, 0.56, 5.8, 6.9, 7.7], "RPBE": [-1.11, 0.54, 6.0, 7.1, 7.8], "bonds_at_the_saddle": "C–H 1.61 Å", "log10_prefactor": 11.8}, {"step": "CH3* → CH3(g)", "values": "as above"}, {"step": "CH4* → CH4(g)", "rev-vdW-DF2": [0.17, 0.17, 11.9, 12.0, 12.1], "r²SCAN+rVV10": [0.23, 0.23, 11.3, 11.5, 11.7], "optB88-vdW": [0.22, 0.22, 11.4, 11.6, 11.7], "RPBE": [-0.11, 0.0, 13.0, 13.1, 13.1], "log10_prefactor": 13.5}]}, "by_thermodynamics": {"about": "Each reactant's most favourable overall reaction by itself or with the film, whatever its rate, among the calculated solids and this network's gases, by rev-vdW-DF2's free energy at 300 °C.", "Ti(CH3)2Cp2": {"reaction": "Ti(CH3)2Cp2(g) → TiC(s) + 7 C(s) + 4 CH4(g)", "electronic energy, and free energy at 200, 300 and 400 °C with each gas at 1 bar, in eV": {"rev-vdW-DF2": [-5.44, -7.22, -7.55, -7.87], "r²SCAN+rVV10": [-5.5, -7.28, -7.62, -7.93], "optB88-vdW": [-5.45, -7.22, -7.56, -7.87], "RPBE": [-4.68, -6.46, -6.79, -7.11]}, "agreement": "The functionals agree on the sign at 300 °C, where they differ by up to 0.83 eV, or 11% of its mean size."}, "(CH3)3CNH2": {"reaction": "(CH3)3CNH2(g) → 5/4 C(s) + 1/2 N2(g) + 11/4 CH4(g)", "electronic energy, and free energy at 200, 300 and 400 °C with each gas at 1 bar, in eV": {"rev-vdW-DF2": [-0.53, -2.19, -2.48, -2.77], "r²SCAN+rVV10": [-0.49, -2.15, -2.44, -2.73], "optB88-vdW": [-0.62, -2.29, -2.58, -2.87], "RPBE": [-0.92, -2.58, -2.88, -3.17]}, "agreement": "The functionals agree on the sign at 300 °C, where they differ by up to 0.44 eV, or 17% of its mean size."}}, "decomposition_in_the_gas": {"method": "Single points in Gaussian bases in our DFT code, on PBE0-D3(BJ) structures, for the single steps that a search with the learned potential OrbMol-v2 found likeliest. Saddles have transition-state theory's rates, and bonds that break without one a ceiling, from rejoining at every collision. The rates are for 10 Pa of the vapour in 100 Pa of N2, and are forward ones alone, so less is lost where the products rejoin. Surfaces, chains and routes of several steps aren't counted, and can be far faster. Against 5 measured rates of silanes' and aluminium alkyls' eliminations at high pressure, the rates were off by a mean factor of 18.1 in ωB97M-V, 19.8 in PBE0-D3(BJ) and 86.0 in r²SCAN-D4. As free-energy barriers, in ωB97M-V, 8 differences between them of over 0.2 eV (0.68 on average) were 29% off, and 100% had the right sign. So ωB97M-V missed our pass mark (tenfold, with differences under 50% off and 85% right in sign). No transition metal's rate was checked, nor the slowing at low pressure. These rates aren't in the simulation.", "Ti(CH3)2Cp2": {"fastest_at_400_°C": "Ti(CH3)2Cp2 → Ti(CH3)Cp2 + CH3", "log10 of a ceiling on the calculated channels' forward rate per second at 200, 300 and 400 °C": {"ωB97M-V": [1.0, 4.1, 6.0], "PBE0-D3(BJ)": [1.0, 4.1, 6.0], "r²SCAN-D4": [0.5, 3.6, 5.8], "ωB97M(2)": [-0.6, 2.1, 4.5], "CCSD(T)": [-0.4, 2.2, 4.4]}}, "(CH3)3CNH2": {"fastest_at_400_°C": "(CH3)3CNH2 → CH3C(CH3)NH2 + CH3", "log10 of a ceiling on the calculated channels' forward rate per second at 200, 300 and 400 °C": {"ωB97M-V": [-17.9, -11.6, -7.0], "PBE0-D3(BJ)": [-16.1, -9.9, -5.6], "r²SCAN-D4": [-13.8, -7.9, -3.9], "ωB97M(2)": [-18.6, -12.3, -7.6], "CCSD(T)": [-18.3, -11.8, -7.1]}}}}, "simulated_growth": {"about": "Simulated every 25 °C. Growth is the metal's atoms a nm² in the last cycle, and counts from 0.15. It's unlimited, as in chemical vapour deposition, if it's over 30 or if a dose of the precursor by itself still deposits over a quarter as much after 200 to 1,900 s of it, on the shared steps, which lack any traps or routes that this cycle's add. That deposit may then still be changing, by tenfold or more. What one reactant deposits otherwise is named at about that share, and etching is a net loss of the metal. Such rates assume an endless supply of gas. Self-limited growth needn't be saturated, since the cycle may clear the residues that stop a reactant by itself. A window is where growth is self-limited, the metal's share of the deposit is within 9 at.% of the film's, the precursor doesn't go on depositing with its residues, and no foreign solid is named. One is named only if it's favoured at the end of every dose (in unlimited growth, of the precursor's), among the elements and the incomplete set of compounds, nearly all binary, that were calculated. The face also has to hold over one atom a nm² of each of its foreign elements, even if only in whole ligands, so a solid may be favoured within a window too. Of several, the one that gains most for each of its atoms is named, though another may be more stable. Where the cycles swing, and no solid passes that test in all of them, one that passes it in over half of them is named. All four functionals put every checked deposition from a halide, a carbonyl or RuO4 too far uphill, by about half of its enthalpy's mean size, so a lack of growth, or etching, may be false even where they agree.", "doubt": "On a nitride the model has only some of the states through which a real cycle may run, and the metal has to lose its halogens and organic ligands before it joins the film. That can decide the outcome, so a lack of growth may be false. In rev-vdW-DF2 a deposit of another composition grows at 450 to 650 °C, which doesn't count as the film. At 450 °C the solids gain 0.095 N for each Ti. The precursor's carbon has no sink in the model's main runs, so any that stays shuts the face, and limits the growth by assumption. A lack of deposition by the precursor alone, or a window's upper end, is therefore no sign that it's stable. In the other limit, if its carbon can also become graphite with no barrier, which may be too easy, the precursor alone still stops up to 650 °C in rev-vdW-DF2. Other residues, or fragments that don't reach bare C, can still shut the face, so that is no sign of stability either. At 525 °C in r²SCAN+rVV10 the cycles don't settle, but swing, and their mean is given. Such swings need the model's uniform layer, and may not be real.", "rev-vdW-DF2": {"outcomes": {"50 to 125 °C": "no growth of TiN", "150 to 375 °C": "no growth of TiN, with solid C favoured", "400 to 425 °C": "no growth of TiN, with solid TiC favoured", "450 to 475 °C": "self-limited growth, off the film's composition, with solid C favoured", "500 to 650 °C": "self-limited growth, off the film's composition"}, "°C": [100, 150, 200, 250, 300, 350, 400], "Ti in a cycle": [0, 0, 0, 0, 0, 0, 0], "N in a cycle": [0, 0, 0, 0, 0, 0, 0], "Ti from the precursor alone, with no sink for its carbon": [0, 0, 0, 0, 0, 0, 0], "Ti from the precursor alone, if its residues can form solids, and its carbon graphite, with no barrier": [0, 0, 0, 0, 0, 0, 0], "where_the_layer_swings_from_cycle_to_cycle_so_that_the_last_ones'_mean_is_given": "450 °C", "C left in broken ligands by its first dose": [0, 0, 0.0093, 0.16, 1.5, 6.6, 10], "at_400_°C_where_the_cycles_give_no_growth": {"left_on_each_nm2": {"Ti(cyclo[CCHCHCHCH])(Cp)*": 2.3, "Ti*": 0.41}, "most_limiting_step": "(Cp)* + H* → CpH*, in the dose and purge of (CH3)3CNH2. Its barrier on the bare face is 0.88 eV. Made ten times faster both ways, it raises the growth a few cycles later from 8.2e-05 to 0.0004, the most of 15 tried that pile up no residue. Over the last 20 of 200 more cycles the mean growth is 0.00059 with that haste, and 8.8e-05 without."}}, "r²SCAN+rVV10": {"outcomes": {"50 to 125 °C": "no growth of TiN", "150 to 500 °C": "no growth of TiN, with solid C favoured", "525 to 650 °C": "self-limited growth"}, "°C": [100, 150, 200, 250, 300, 350, 400], "Ti in a cycle": [0, 0, 0, 0, 0, 0, 0], "N in a cycle": [0, 0, 0, 0, 0, 0, 0], "Ti from the precursor alone, with no sink for its carbon": [0, 0, 0, 0, 0, 0, 0], "Ti from the precursor alone, if its residues can form solids, and its carbon graphite, with no barrier": [0, 0, 0, 0, 0, 0, 0], "where_the_layer_swings_from_cycle_to_cycle_so_that_the_last_ones'_mean_is_given": "525 °C", "C left in broken ligands by its first dose": [0, 0, 0.036, 0.71, 5.5, 12, 12], "at_400_°C_where_the_cycles_give_no_growth": {"left_on_each_nm2": {"Ti(cyclo[CCHCHCHCH])(Cp)*": 2.3}, "most_limiting_step": "(CH3)3CNH2* → CH3C(CH3)CH3* + NH2*, in the dose and purge of (CH3)3CNH2. Its barrier on the bare face is 1.62 eV. Made ten times faster both ways, it raises the growth a few cycles later from 1.8e-05 to 0.00017, the most of 3 tried that pile up no residue. Over the last 20 of 200 more cycles the mean growth is 0.00021 with that haste, and 1.7e-05 without."}}, "optB88-vdW": {"outcomes": {"50 to 150 °C": "no growth of TiN", "175 to 275 °C": "no growth of TiN, with solid C favoured", "300 to 375 °C": "self-limited growth, with solid C favoured", "400 °C": "no growth of TiN, with solid TiC favoured", "425 °C": "self-limited growth, off the film's composition, with solid TiC favoured", "450 to 650 °C": "self-limited growth, off the film's composition"}, "°C": [100, 150, 200, 250, 300, 350, 400], "Ti in a cycle": [0, 0, 0, 0.013, 0.16, 0.86, 0], "N in a cycle": [0, 0, 0, 0.013, 0.16, 0.86, 0], "Ti from the precursor alone, with no sink for its carbon": [0, 0, 0, 0, 0, 0, 0], "Ti from the precursor alone, if its residues can form solids, and its carbon graphite, with no barrier": [0, 0, 0, 0, 0, 0, 0], "where_the_layer_swings_from_cycle_to_cycle_so_that_the_last_ones'_mean_is_given": "425 to 450 °C", "C left in broken ligands by its first dose": [0, 0, 0.0065, 0.11, 1.1, 6.2, 11], "at_275_°C_where_the_cycles_give_no_growth": {"left_on_each_nm2": {"(Cp)*": 1.0, "Ti(CH3)2(Cp)*": 0.79, "(CH3)3CNH*": 0.13, "Ti(cyclo[CCHCHCHCH])(Cp)*": 0.086}, "most_limiting_step": "(CH3)3CNH2* → CH3C(CH3)CH3* + NH2*, in the dose and purge of (CH3)3CNH2. Its barrier on the bare face is 1.68 eV. Made ten times faster both ways, it raises the growth a few cycles later from 0.057 to 0.23, the most of 24 tried that pile up no residue. Over the last 20 of 200 more cycles the mean growth is 0.17 with that haste, and 0.057 without."}}, "RPBE": {"outcomes": {"50 to 650 °C": "no growth of TiN"}, "°C": [100, 150, 200, 250, 300, 350, 400], "Ti in a cycle": [0, 0, 0, 0, 0, 0, 0], "N in a cycle": [0, 0, 0, 0, 0, 0, 0], "Ti from the precursor alone, with no sink for its carbon": [0, 0, 0, 0, 0, 0, 0], "Ti from the precursor alone, if its residues can form solids, and its carbon graphite, with no barrier": [0, 0, 0, 0, 0, 0, 0], "C left in broken ligands by its first dose": [0, 0, 0, 0, 0, 0, 0], "at_400_°C_where_the_cycles_give_no_growth": {"left_on_each_nm2": {}, "most_limiting_step": "(CH3)3CNH2* → CH3C(CH3)CH3* + NH2*, in the dose and purge of (CH3)3CNH2. Its barrier on the bare face is 1.69 eV. Made ten times faster both ways, it raises the growth a few cycles later from 1.6e-07 to 1.1e-06, the most of 21 tried that pile up no residue. Over the last 20 of 200 more cycles the mean growth is 1.5e-06 with that haste, and 1.7e-07 without."}}, "rev-vdW-DF2, if every adsorbate crowds every other": {"50 to 150 °C": "no growth of TiN", "175 to 425 °C": "no growth of TiN, with solid C favoured", "450 °C": "no growth of TiN, with solid TiC favoured", "475 °C": "self-limited growth, off the film's composition, with solid TiC favoured", "500 °C": "self-limited growth, off the film's composition, with solid C favoured", "525 to 650 °C": "self-limited growth, off the film's composition"}}, "one_simulated_cycle": {"about": "The mean of the last 26 of the 100 cycles, which swing, of rev-vdW-DF2's simulation at 450 °C, on each nm². Only the largest amounts are given.", "doses": [{"dose": "Ti(CH3)2Cp2", "gases_given_off_less_taken_up": {"CH3(g)": 0.69, "Ti(CH3)2Cp2(g)": -0.37, "H2(g)": 0.098, "CpH(g)": 0.089, "CH4(g)": 0.044}, "left_after_its_purge": {"Ti(cyclo[CCHCHCHCH])(Cp)*": 2.3, "Ti*": 1.2}, "change_in_solids": {"Ti(s)": 0.036}}, {"dose": "(CH3)3CNH2", "gases_given_off_less_taken_up": {"(CH3)3CNH2(g)": -2.0, "CH3C(CH3)NH(g)": 2.0, "CH3(g)": 1.9, "CpH(g)": 0.64, "H2(g)": 0.51, "CH4(g)": 0.11, "CH3C(CH2)CH3(g)": 0.035}, "left_after_its_purge": {"Ti(cyclo[CCHCHCHCH])(Cp)*": 1.9, "Ti*": 1.2}, "change_in_solids": {"Ti(s)": 0.28}}]}, "simulated_window_up_to_400_°C": {"rev-vdW-DF2": "none", "r²SCAN+rVV10": "none", "optB88-vdW": "none", "RPBE": "none", "agreement": "No functional has one.", "rev-vdW-DF2, if every adsorbate crowds every other": "none", "self-limited growth, without the window's other conditions": {"rev-vdW-DF2": "none", "r²SCAN+rVV10": "none", "optB88-vdW": "300 to 375 °C", "RPBE": "none"}}}